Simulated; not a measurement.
{"formula": "Sc4RuIr2Sn", "space_group": "R-3m", "property": "optical response and colour of a metal", "method": {"name": "r²SCAN", "program": "dft", "known_error": "In our tests on 21 metals, its reflectance near 633 nm missed the measured one by 4 percentage points in the median, but by 19 to 28 in copper, TiN and AuAl₂, and in an earlier test by 38 in VN."}, "notes": ["The spectrum is that of independent particles, without local fields or spin–orbit coupling. The free electrons' damping isn't calculated, but taken as 0.1 eV. The transitions between bands are smeared by 0.1 eV, and their lifetimes, which would smooth peaks and dips, are left out.", "A reflectance is a flat surface's at normal incidence, and the colour is that of its mirror reflection in daylight. They and ε are means over polarisations. The film is free-standing and has that mean ε, and the sunlight is AM1.5G. The sphere is far smaller than the wavelength, and a value for a range is a mean over photon energy. The dip is the lowest clear local minimum from 390 to 750 nm, and its place is only rough.", "The lowest plasmon is taken as the first energy at which ε₁ rises through zero with an ε₂ under 2, or under 5 if that zero is sharp. The strongest peak of energy loss can lie far higher. Over 8 eV ε₁ often grazes zero, so the plasmon can be many eV wide, and another zero could have counted. Its energy hasn't been tested against measurement."], "structure": {"cell": {"a": 4.633, "c": 22.948}, "sites": [["Sc", "6c", 0, 0, 0.1172], ["Sc", "6c", 0, 0, 0.37], ["Ru", "3a", 0, 0, 0], ["Ir", "6c", 0, 0, 0.2506], ["Sn", "3b", 0, 0, 0.5]], "relaxed_in": "r²SCAN", "starting_structure": "a calculated one from the Alexandria database"}, "values": {"unscreened_plasma_energy_of_free_electrons_eV": 3.53, "least_unscreened_plasma_energy_over_polarisations_eV": 3.47, "polarisation_of_plasmon_and_onset": "none, as they are those of the mean ε", "lowest_plasmon_eV": 13.68, "interband_onset_eV": null, "reflectance_percent": {"450 nm": 40, "550 nm": 42, "633 nm": 51, "650 nm": 52}, "permittivity_at_633_nm": {"ε1": -2.0, "ε2": 14}, "dip_in_reflectance": {"wavelength_nm": 410, "reflectance_percent": 37}, "interband_ε2": {"0.5 eV": 51, "0.75 eV": 67, "1 eV": 59, "1.25 eV": 32, "1.5 eV": 20, "2 eV": 13, "3 eV": 10, "5 eV": 13}, "plasmonic_quality_−ε1/ε2_at_633_nm": 0.14, "colour_CIELAB": {"L*": 72, "a*": 6, "b*": 4, "C*": 8}, "sunlight_absorbed_by_an_opaque_piece_percent": 43, "daylight_through_a_10_nm_film_percent": 36, "width_of_hyperbolic_range_eV": 0.0, "absorption_of_a_small_sphere_in_water_um2_per_um3": {"400 to 700 nm": 16, "700 to 1350 nm": 5.4}, "mean_interband_ε2_from_800_to_2500_nm": 46}, "ground_state": {"method": "r²SCAN", "program": "dft", "energy_above_hull_meV_per_atom": 72, "magnetic_order": "none"}, "notes_on_the_results": {"notes": ["The free electrons' plasma energy is 3.53 eV (3.6 across c and 3.5 along c). The mean ε₁ first rises through zero at 0.54 eV, but with an ε₂ of 55 that is too damped to count as a plasmon. The lowest zero that is sharp, or has little loss, is the plasmon at 13.68 eV.", "Up to 8 eV, the mean ε₂ of the transitions between bands has local peaks of 70 at 0.8 eV and 19 at 4.0 eV. It is already over 1 at 0.3 eV, the lowest energy that is looked at, so no onset is given. A clear window, in which it stays under 1 just above the plasmon, is looked for only where the plasmon lies under 5 eV.", "Between 0.5 and 5 eV, a small sphere of it in water absorbs with its most prominent peak at 2.84 eV, where its cross-section for each volume is 18 μm² per μm³ and ε is 4.1 + 10i for the polarisation that absorbs most. By 5 eV that cross-section has risen further, to 42. The sphere's plasmon needs ε₁ near −3.5 and a small ε₂.", "From 0.43 eV to 0.60 eV, ε₁ is negative for one polarisation and positive for another, and that is the widest of several such stretches. But to count as hyperbolic it has to be larger in size than ε₂ in both, and no such range is 0.05 eV wide. Within that stretch it comes nearest at 0.48 eV, where ε is −28 + 77i across c and 19 + 38i along c."]}, "run_times": {"this_property": ["r²SCAN single point with independent-particle optics (8 atoms, 500 k-points, 133 bands, k·p interpolation between the k-points): 50 s on 4 vCPUs (AMD EPYC)."]}}